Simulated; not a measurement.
{"material": "amorphous Ti₀.₇Si₀.₃O₁.₂₂N₀.₅₂ on GaN", "family": "amorphous insulators on GaN and silicon carbide", "design": {"channel": "GaN", "host": "Ti", "guest": "Si", "share": 0.3, "nitrogen": 0.3}, "what": "one periodic stack of amorphous Ti₀.₇Si₀.₃O₁.₂₂N₀.₅₂ and GaN(0001), with two interfaces", "formula": "Ga120Ti30H18N144O59Si13", "method": "Quenched from the melt with the learned potential PET-MAD, and partly relaxed in r²SCAN with the channel's inner planes held. The barriers use this stack's line-up, HSE06 edges for the channel, and dielectric-dependent PBE0 edges for the vibrating glass. The channel is two mirrored halves, whose backs are capped with hydrogen and face each other across a gap.", "check_against_measurements": {"summary": "Barriers for holes were compared with 18 photoemission values from three groups, mostly of simple oxides on GaN. A change of insulator within one group's values was 0.63 eV off, against 1.03 eV for predicting no change, but among the metal oxides alone it was hardly better than predicting no change. Barriers for electrons failed the same check (1.6 eV off, no better than no change), and oxynitrides, the interface's own dipole and the other properties are unchecked.", "properties": {"barrier for holes": {"bar": "missed, with an error in a change of 0.63 eV, where 0.5 was allowed and predicting no change gives 1.03", "least_change_taken_as_resolved": "0.65 eV"}}, "failed": {"barrier for electrons": "an error in a change of 1.63 eV, against a bar of 0.50 and 1.60 for predicting no change"}}, "known_limit": "Against 12 measured cases on GaN and SiC, ten of this method's conduction edges were within about 0.8 eV, as often high as low. MgO's was about 3 eV too low, and that of an oxide of Al and Ti 1.5 eV too high. So a change in the barrier for electrons between insulators was no better than predicting none.", "caveats": ["By our own rule, a cell is partly crystallised if its cations' strongest Bragg peak is over half a perfect crystal's. Glassy ones have 0.15 to 0.4 of it, and some lie between.", "The hybrid's gaps of these glasses can miss those of real films by about 2 eV either way. Silica's is 9.9 eV against a measured 8.9 (Afanas'ev and Stesmans, 2000), and MgO's barriers on GaN are 2.3 eV for holes and 0.1 for electrons, against a measured 1.2 and 2.8 (Supardan and colleagues, 2019)."], "against_photoemission": "This very pair wasn't compared. In the check's TiO₂ on GaN, the insulator's conduction edge over the channel's valence edge is 0.53 eV above one group's measured value, and the barrier for holes is 0.34 eV above one group's measured value. Nitrogen moves the valence edge, and this design may miss by another amount.", "quench_ps": 13.8, "partly_crystallised": false, "strongest_bragg_peak_of_the_cations": 0.196, "barriers_ev": {"electrons": 0.575, "holes": 0.184}, "r2scan_gap_at_one_k_point_ev": 2.049, "largest_force_left_ev_angstrom": 0.039, "structure_from_learned_potential": {"lattice_angstrom": [[9.567, 5.524, 0.0], [-9.567, 5.524, 0.0], [0.0, 0.0, 45.624]], "sites_fractional": [["Ga", 0.0015, 0.5002, 0.618], ["Ga", 0.1642, 0.8305, 0.6132], ["Ga", 0.999, 0.9994, 0.6137], ["Ga", 0.1677, 0.335, 0.6149], ["Ga", 0.3358, 0.6655, 0.6163], ["Ga", 0.3354, 0.1647, 0.6172], ["Ga", 0.4991, 0.4971, 0.6111], ["Ga", 0.6706, 0.8387, 0.6133], ["Ga", 0.5054, 0.0045, 0.614], ["Ga", 0.6672, 0.3381, 0.6151], ["Ga", 0.8365, 0.6689, 0.6136], ["Ga", 0.8395, 0.1732, 0.6143], ["N", 0.1684, 0.664, 0.602], ["N", 0.3347, 0.9977, 0.6011], ["N", 0.1698, 0.1676, 0.6023], ["N", 0.3331, 0.4999, 0.6002], ["N", 0.5001, 0.8346, 0.6015], ["N", 0.4982, 0.3292, 0.6], ["N", 0.6678, 0.6695, 0.6008], ["N", 0.8363, 0.006, 0.5998], ["N", 0.6715, 0.1726, 0.601], ["N", 0.8363, 0.4997, 0.601], ["N", 0.0002, 0.8345, 0.5995], ["N", 0.0032, 0.3378, 0.6007], ["Ga", 0.1665, 0.6653, 0.5587], ["Ga", 0.3336, 0.0001, 0.5582], ["Ga", 0.1678, 0.1671, 0.5587], ["Ga", 0.3325, 0.5, 0.5577], ["Ga", 0.4993, 0.8331, 0.5582], ["Ga", 0.4996, 0.3316, 0.5576], ["Ga", 0.6673, 0.6674, 0.5576], ["Ga", 0.8341, 0.0013, 0.5574], ["Ga", 0.6678, 0.168, 0.558], ["Ga", 0.8342, 0.4993, 0.5583], ["Ga", 1.0, 0.8335, 0.5573], ["Ga", 0.0004, 0.3345, 0.5582], ["N", 0.0, 0.5, 0.544], ["N", 0.1667, 0.8333, 0.544], ["N", 0.0, 0.0, 0.544], ["N", 0.1667, 0.3333, 0.544], ["N", 0.3333, 0.6667, 0.544], ["N", 0.3333, 0.1667, 0.544], ["N", 0.5, 0.5, 0.544], ["N", 0.6667, 0.8333, 0.544], ["N", 0.5, 0.0, 0.544], ["N", 0.6667, 0.3333, 0.544], ["N", 0.8333, 0.6667, 0.544], ["N", 0.8333, 0.1667, 0.544], ["Ga", 0.0, 0.5, 0.5011], ["Ga", 0.1667, 0.8333, 0.5011], ["Ga", 0.0, 0.0, 0.5011], ["Ga", 0.1667, 0.3333, 0.5011], ["Ga", 0.3333, 0.6667, 0.5011], ["Ga", 0.3333, 0.1667, 0.5011], ["Ga", 0.5, 0.5, 0.5011], ["Ga", 0.6667, 0.8333, 0.5011], ["Ga", 0.5, 0.0, 0.5011], ["Ga", 0.6667, 0.3333, 0.5011], ["Ga", 0.8333, 0.6667, 0.5011], ["Ga", 0.8333, 0.1667, 0.5011], ["N", 0.1667, 0.6667, 0.4871], ["N", 0.3333, 1.0, 0.4871], ["N", 0.1667, 0.1667, 0.4871], ["N", 0.3333, 0.5, 0.4871], ["N", 0.5, 0.8333, 0.4871], ["N", 0.5, 0.3333, 0.4871], ["N", 0.6667, 0.6667, 0.4871], ["N", 0.8333, 1.0, 0.4871], ["N", 0.6667, 0.1667, 0.4871], ["N", 0.8333, 0.5, 0.4871], ["N", 0.0, 0.8333, 0.4871], ["N", 1.0, 0.3333, 0.4871], ["Ga", 0.1667, 0.6667, 0.4442], ["Ga", 0.3333, 1.0, 0.4442], ["Ga", 0.1667, 0.1667, 0.4442], ["Ga", 0.3333, 0.5, 0.4442], ["Ga", 0.5, 0.8333, 0.4442], ["Ga", 0.5, 0.3333, 0.4442], ["Ga", 0.6667, 0.6667, 0.4442], ["Ga", 0.8333, 1.0, 0.4442], ["Ga", 0.6667, 0.1667, 0.4442], ["Ga", 0.8333, 0.5, 0.4442], ["Ga", 0.0, 0.8333, 0.4442], ["Ga", 1.0, 0.3333, 0.4442], ["N", 0.0, 0.5, 0.4302], ["N", 0.1667, 0.8333, 0.4302], ["N", 0.0, 0.0, 0.4302], ["N", 0.1667, 0.3333, 0.4302], ["N", 0.3333, 0.6667, 0.4302], ["N", 0.3333, 0.1667, 0.4302], ["N", 0.5, 0.5, 0.4302], ["N", 0.6667, 0.8333, 0.4302], ["N", 0.5, 0.0, 0.4302], ["N", 0.6667, 0.3333, 0.4302], ["N", 0.8333, 0.6667, 0.4302], ["N", 0.8333, 0.1667, 0.4302], ["Ga", 0.0, 0.5, 0.3873], ["Ga", 0.1667, 0.8333, 0.3873], ["Ga", 0.0, 0.0, 0.3873], ["Ga", 0.1667, 0.3333, 0.3873], ["Ga", 0.3333, 0.6667, 0.3873], ["Ga", 0.3333, 0.1667, 0.3873], ["Ga", 0.5, 0.5, 0.3873], ["Ga", 0.6667, 0.8333, 0.3873], ["Ga", 0.5, 0.0, 0.3873], ["Ga", 0.6667, 0.3333, 0.3873], ["Ga", 0.8333, 0.6667, 0.3873], ["Ga", 0.8333, 0.1667, 0.3873], ["N", 0.1667, 0.6667, 0.3732], ["N", 0.3333, 1.0, 0.3732], ["N", 0.1667, 0.1667, 0.3732], ["N", 0.3333, 0.5, 0.3732], ["N", 0.5, 0.8333, 0.3732], ["N", 0.5, 0.3333, 0.3732], ["N", 0.6667, 0.6667, 0.3732], ["N", 0.8333, 1.0, 0.3732], ["N", 0.6667, 0.1667, 0.3732], ["N", 0.8333, 0.5, 0.3732], ["N", 0.0, 0.8333, 0.3732], ["N", 1.0, 0.3333, 0.3732], ["H", 0.3333, 1.0, 0.3509], ["H", 0.1667, 0.1667, 0.3509], ["H", 0.3333, 0.5, 0.3509], ["H", 0.5, 0.8333, 0.3509], ["H", 0.6667, 0.6667, 0.3509], ["H", 0.6667, 0.1667, 0.3509], ["H", 0.8333, 0.5, 0.3509], ["H", 0.0, 0.8333, 0.3509], ["H", 1.0, 0.3333, 0.3509], ["Ga", 0.9897, 0.4996, 0.9989], ["Ga", 0.1578, 0.8322, 0.0021], ["Ga", 0.9936, 0.0047, 0.9977], ["Ga", 0.1579, 0.3366, 0.0001], ["Ga", 0.3264, 0.6666, 0.0003], ["Ga", 0.3279, 0.1701, 0.0031], ["Ga", 0.4956, 0.504, 0.0], ["Ga", 0.6583, 0.8341, 0.9982], ["Ga", 0.4963, 0.0029, 0.0011], ["Ga", 0.6621, 0.3378, 0.0026], ["Ga", 0.8293, 0.6745, 0.9987], ["Ga", 0.8247, 0.1697, 0.001], ["N", 0.1591, 0.6646, 0.0137], ["N", 0.3265, 0.0003, 0.0146], ["N", 0.1599, 0.1699, 0.0134], ["N", 0.3273, 0.5002, 0.0141], ["N", 0.4925, 0.8324, 0.014], ["N", 0.4943, 0.3376, 0.0152], ["N", 0.6621, 0.6704, 0.0136], ["N", 0.8248, 0.0008, 0.0136], ["N", 0.6595, 0.1689, 0.0158], ["N", 0.8302, 0.5083, 0.0145], ["N", 0.9959, 0.8406, 0.0142], ["N", 0.992, 0.3361, 0.0149], ["Ga", 0.1656, 0.6657, 0.0568], ["Ga", 0.3329, 0.9997, 0.0574], ["Ga", 0.1645, 0.1666, 0.0567], ["Ga", 0.3328, 0.4997, 0.0569], ["Ga", 0.4998, 0.833, 0.0568], ["Ga", 0.4998, 0.3345, 0.0576], ["Ga", 0.6667, 0.6674, 0.0564], ["Ga", 0.8322, 0.9997, 0.0563], ["Ga", 0.6662, 0.1667, 0.0577], ["Ga", 0.834, 0.5019, 0.0569], ["Ga", 0.9989, 0.8345, 0.0568], ["Ga", 0.9989, 0.3338, 0.0571], ["N", 0.0, 0.5, 0.071], ["N", 0.1667, 0.8333, 0.071], ["N", 0.0, 0.0, 0.071], ["N", 0.1667, 0.3333, 0.071], ["N", 0.3333, 0.6667, 0.071], ["N", 0.3333, 0.1667, 0.071], ["N", 0.5, 0.5, 0.071], ["N", 0.6667, 0.8333, 0.071], ["N", 0.5, 0.0, 0.071], ["N", 0.6667, 0.3333, 0.071], ["N", 0.8333, 0.6667, 0.071], ["N", 0.8333, 0.1667, 0.071], ["Ga", 0.0, 0.5, 0.1139], ["Ga", 0.1667, 0.8333, 0.1139], ["Ga", 0.0, 0.0, 0.1139], ["Ga", 0.1667, 0.3333, 0.1139], ["Ga", 0.3333, 0.6667, 0.1139], ["Ga", 0.3333, 0.1667, 0.1139], ["Ga", 0.5, 0.5, 0.1139], ["Ga", 0.6667, 0.8333, 0.1139], ["Ga", 0.5, 0.0, 0.1139], ["Ga", 0.6667, 0.3333, 0.1139], ["Ga", 0.8333, 0.6667, 0.1139], ["Ga", 0.8333, 0.1667, 0.1139], ["N", 0.1667, 0.6667, 0.1279], ["N", 0.3333, 1.0, 0.1279], ["N", 0.1667, 0.1667, 0.1279], ["N", 0.3333, 0.5, 0.1279], ["N", 0.5, 0.8333, 0.1279], ["N", 0.5, 0.3333, 0.1279], ["N", 0.6667, 0.6667, 0.1279], ["N", 0.8333, 1.0, 0.1279], ["N", 0.6667, 0.1667, 0.1279], ["N", 0.8333, 0.5, 0.1279], ["N", 0.0, 0.8333, 0.1279], ["N", 1.0, 0.3333, 0.1279], ["Ga", 0.1667, 0.6667, 0.1708], ["Ga", 0.3333, 1.0, 0.1708], ["Ga", 0.1667, 0.1667, 0.1708], ["Ga", 0.3333, 0.5, 0.1708], ["Ga", 0.5, 0.8333, 0.1708], ["Ga", 0.5, 0.3333, 0.1708], ["Ga", 0.6667, 0.6667, 0.1708], ["Ga", 0.8333, 1.0, 0.1708], ["Ga", 0.6667, 0.1667, 0.1708], ["Ga", 0.8333, 0.5, 0.1708], ["Ga", 0.0, 0.8333, 0.1708], ["Ga", 1.0, 0.3333, 0.1708], ["N", 0.0, 0.5, 0.1848], ["N", 0.1667, 0.8333, 0.1848], ["N", 0.0, 0.0, 0.1848], ["N", 0.1667, 0.3333, 0.1848], ["N", 0.3333, 0.6667, 0.1848], ["N", 0.3333, 0.1667, 0.1848], ["N", 0.5, 0.5, 0.1848], ["N", 0.6667, 0.8333, 0.1848], ["N", 0.5, 0.0, 0.1848], ["N", 0.6667, 0.3333, 0.1848], ["N", 0.8333, 0.6667, 0.1848], ["N", 0.8333, 0.1667, 0.1848], ["Ga", 0.0, 0.5, 0.2277], ["Ga", 0.1667, 0.8333, 0.2277], ["Ga", 0.0, 0.0, 0.2277], ["Ga", 0.1667, 0.3333, 0.2277], ["Ga", 0.3333, 0.6667, 0.2277], ["Ga", 0.3333, 0.1667, 0.2277], ["Ga", 0.5, 0.5, 0.2277], ["Ga", 0.6667, 0.8333, 0.2277], ["Ga", 0.5, 0.0, 0.2277], ["Ga", 0.6667, 0.3333, 0.2277], ["Ga", 0.8333, 0.6667, 0.2277], ["Ga", 0.8333, 0.1667, 0.2277], ["N", 0.1667, 0.6667, 0.2417], ["N", 0.3333, 1.0, 0.2417], ["N", 0.1667, 0.1667, 0.2417], ["N", 0.3333, 0.5, 0.2417], ["N", 0.5, 0.8333, 0.2417], ["N", 0.5, 0.3333, 0.2417], ["N", 0.6667, 0.6667, 0.2417], ["N", 0.8333, 1.0, 0.2417], ["N", 0.6667, 0.1667, 0.2417], ["N", 0.8333, 0.5, 0.2417], ["N", 0.0, 0.8333, 0.2417], ["N", 1.0, 0.3333, 0.2417], ["H", 0.3333, 1.0, 0.2641], ["H", 0.1667, 0.1667, 0.2641], ["H", 0.3333, 0.5, 0.2641], ["H", 0.5, 0.8333, 0.2641], ["H", 0.6667, 0.6667, 0.2641], ["H", 0.6667, 0.1667, 0.2641], ["H", 0.8333, 0.5, 0.2641], ["H", 0.0, 0.8333, 0.2641], ["H", 1.0, 0.3333, 0.2641], ["O", 0.6352, 0.344, 0.6561], ["O", 0.2525, 0.5411, 0.7922], ["O", 0.8754, 0.1933, 0.7602], ["O", 0.797, 0.5124, 0.7018], ["N", 0.0943, 0.9317, 0.8074], ["Si", 0.9542, 0.962, 0.6874], ["O", 0.8675, 0.2004, 0.6564], ["O", 0.1289, 0.8077, 0.6534], ["O", 0.1631, 0.8309, 0.9604], ["O", 0.2917, 0.4947, 0.9125], ["O", 0.8634, 0.8067, 0.7043], ["Si", 0.1274, 0.7333, 0.8831], ["N", 0.8503, 0.0227, 0.704], ["O", 0.9436, 0.3368, 0.8114], ["Si", 0.8384, 0.193, 0.7954], ["O", 0.7686, 0.3094, 0.9117], ["Ti", 0.2179, 0.9635, 0.68], ["Ti", 0.5369, 0.8044, 0.878], ["Ti", 0.4612, 0.6221, 0.9367], ["N", 0.5559, 0.8653, 0.7974], ["Si", 0.0142, 0.3398, 0.6708], ["O", 0.7672, 0.7997, 0.8111], ["O", 0.8722, 0.538, 0.8051], ["O", 0.5142, 0.1232, 0.865], ["N", 0.9158, 0.7233, 0.7622], ["O", 0.5296, 0.3346, 0.8193], ["O", 0.2095, 0.2112, 0.8097], ["O", 0.0536, 0.7976, 0.9054], ["Ti", 0.1641, 0.3831, 0.8807], ["Ti", 0.4038, 0.5369, 0.6765], ["O", 0.4904, 0.0109, 0.7561], ["O", 0.6915, 0.8883, 0.6525], ["Ti", 0.5076, 0.3404, 0.9454], ["Ti", 0.6341, 0.9874, 0.9381], ["O", 0.1183, 0.3423, 0.9605], ["O", 0.1538, 0.639, 0.9078], ["Ti", 0.9817, 0.6832, 0.9392], ["O", 0.1063, 0.2079, 0.8663], ["O", 0.3281, 0.4201, 0.7082], ["Si", 0.5287, 0.001, 0.7901], ["O", 0.5648, 0.0529, 0.6546], ["O", 0.5884, 0.6402, 0.6927], ["O", 0.4887, 0.4718, 0.6519], ["Ti", 0.1493, 0.5027, 0.9358], ["Ti", 0.3137, 0.5531, 0.8313], ["N", 0.6845, 0.5488, 0.8625], ["O", 0.6438, 0.7797, 0.7511], ["O", 0.384, 0.7029, 0.8553], ["O", 0.7567, 0.3461, 0.8513], ["Ti", 0.8259, 0.8693, 0.9363], ["Ti", 0.8534, 0.6877, 0.8785], ["Ti", 0.6995, 0.0162, 0.6758], ["Si", 0.3498, 0.0411, 0.8747], ["Si", 0.7036, 0.9022, 0.8175], ["O", 0.0313, 0.3333, 0.9098], ["Ti", 0.6866, 0.8108, 0.7142], ["N", 0.4933, 0.498, 0.9577], ["O", 0.8383, 0.0558, 0.809], ["O", 0.5842, 0.8954, 0.7034], ["Si", 0.2346, 0.2305, 0.8445], ["O", 0.2188, 0.9459, 0.7547], ["N", 0.3326, 0.7274, 0.7527], ["Si", 0.6899, 0.3826, 0.7238], ["N", 0.6661, 0.3484, 0.9614], ["N", 0.013, 0.0278, 0.7598], ["O", 0.3112, 0.633, 0.959], ["Si", 0.4057, 0.3921, 0.7358], ["N", 0.9735, 0.0299, 0.9568], ["O", 0.4067, 0.0129, 0.8101], ["N", 0.8301, 0.6417, 0.6543], ["Si", 0.8983, 0.5647, 0.7699], ["Ti", 0.6987, 0.3997, 0.8888], ["Ti", 0.5152, 0.1643, 0.676], ["O", 0.5521, 0.6804, 0.9017], ["O", 0.7655, 0.4268, 0.7551], ["Ti", 0.5902, 0.2164, 0.8303], ["O", 0.3367, 0.0414, 0.9098], ["Ti", 0.6755, 0.5285, 0.6737], ["N", 0.9657, 0.4943, 0.9554], ["O", 0.1308, 0.4762, 0.8519], ["N", 0.8072, 0.1894, 0.9592], ["Ti", 0.9538, 0.1729, 0.9389], ["O", 0.2894, 0.1293, 0.8574], ["N", 0.3464, 0.1257, 0.6574], ["O", 0.8074, 0.0285, 0.9175], ["O", 0.3816, 0.998, 0.7007], ["O", 0.6756, 0.9014, 0.8523], ["N", 0.005, 0.4897, 0.6615], ["Ti", 0.924, 0.864, 0.7875], ["O", 0.1828, 0.7201, 0.8035], ["Ti", 0.9875, 0.6394, 0.6776], ["N", 0.1121, 0.0179, 0.703], ["Ti", 0.335, 0.8943, 0.7361], ["O", 0.4522, 0.5209, 0.758], ["Ti", 0.0405, 0.8515, 0.7312], ["O", 0.0191, 0.3034, 0.7055], ["N", 0.3426, 0.4108, 0.8518], ["Ti", 0.9336, 0.4758, 0.8347], ["O", 0.155, 0.3526, 0.6552], ["O", 0.3608, 0.6483, 0.6562], ["N", 0.8647, 0.7277, 0.9579], ["O", 0.5459, 0.3931, 0.7215], ["O", 0.4945, 0.6037, 0.8138], ["Si", 0.194, 0.6333, 0.7753], ["Ti", 0.9666, 0.1558, 0.7324], ["O", 0.3069, 0.2437, 0.7517], ["Ti", 0.3278, 0.9964, 0.9474], ["N", 0.1102, 0.763, 0.7086], ["Ti", 0.4715, 0.6865, 0.7723], ["N", 0.2534, 0.8718, 0.8635], ["O", 0.8242, 0.5627, 0.9094], ["O", 0.53, 0.3403, 0.9063], ["O", 0.0382, 0.5543, 0.7614], ["N", 0.6694, 0.1574, 0.8008], ["O", 0.3509, 0.1705, 0.9617], ["N", 0.9939, 0.6391, 0.859], ["N", 0.4872, 0.0002, 0.9596], ["O", 0.524, 0.9154, 0.9055], ["Si", 0.8043, 0.3393, 0.9466], ["O", 0.9732, 0.9754, 0.653], ["Ti", 0.1898, 0.0981, 0.7769], ["Ti", 0.5359, 0.4878, 0.8361], ["Ti", 0.2182, 0.8797, 0.8215], ["O", 0.6446, 0.2337, 0.709], ["O", 0.8369, 0.822, 0.8981], ["N", 0.6362, 0.8259, 0.9554]]}, "structure_after_r2scan": {"lattice_angstrom": [[9.567, 5.524, 0.0], [-9.567, 5.524, 0.0], [0.0, 0.0, 45.624]], "sites_fractional": [["Ga", 0.0027, 0.4963, 0.6179], ["Ga", 0.1656, 0.8278, 0.6132], ["Ga", 0.0003, 0.997, 0.6141], ["Ga", 0.169, 0.332, 0.615], ["Ga", 0.3374, 0.6622, 0.6169], ["Ga", 0.337, 0.1617, 0.6174], ["Ga", 0.5005, 0.495, 0.6115], ["Ga", 0.6719, 0.8366, 0.6138], ["Ga", 0.507, 0.0018, 0.6143], ["Ga", 0.6684, 0.335, 0.6152], ["Ga", 0.8376, 0.6662, 0.614], ["Ga", 0.8404, 0.1703, 0.6149], ["N", 0.17, 0.6613, 0.602], ["N", 0.3363, 0.9949, 0.601], ["N", 0.171, 0.1648, 0.6023], ["N", 0.3346, 0.4974, 0.6003], ["N", 0.5013, 0.832, 0.6017], ["N", 0.4997, 0.3272, 0.6], ["N", 0.6689, 0.6675, 0.6009], ["N", 0.8375, 0.0037, 0.6001], ["N", 0.6729, 0.1701, 0.6011], ["N", 0.8377, 0.4972, 0.601], ["N", 0.0014, 0.8322, 0.5995], ["N", 0.004, 0.3344, 0.6006], ["Ga", 0.1668, 0.6649, 0.5588], ["Ga", 0.3338, 0.9997, 0.5583], ["Ga", 0.1679, 0.1668, 0.5589], ["Ga", 0.3327, 0.4998, 0.5579], ["Ga", 0.4993, 0.8328, 0.5584], ["Ga", 0.4996, 0.3313, 0.5578], ["Ga", 0.6675, 0.6673, 0.5579], ["Ga", 0.8343, 0.0013, 0.5577], ["Ga", 0.668, 0.1678, 0.5582], ["Ga", 0.8343, 0.4991, 0.5584], ["Ga", 1.0, 0.8333, 0.5575], ["Ga", 0.0004, 0.3341, 0.5583], ["N", 0.0, 0.5, 0.544], ["N", 0.1667, 0.8333, 0.544], ["N", 0.0, 0.0, 0.544], ["N", 0.1667, 0.3333, 0.544], ["N", 0.3333, 0.6667, 0.544], ["N", 0.3333, 0.1667, 0.544], ["N", 0.5, 0.5, 0.544], ["N", 0.6667, 0.8333, 0.544], ["N", 0.5, 0.0, 0.544], ["N", 0.6667, 0.3333, 0.544], ["N", 0.8333, 0.6667, 0.544], ["N", 0.8333, 0.1667, 0.544], ["Ga", 0.0, 0.5, 0.5011], ["Ga", 0.1667, 0.8333, 0.5011], ["Ga", 0.0, 0.0, 0.5011], ["Ga", 0.1667, 0.3333, 0.5011], ["Ga", 0.3333, 0.6667, 0.5011], ["Ga", 0.3333, 0.1667, 0.5011], ["Ga", 0.5, 0.5, 0.5011], ["Ga", 0.6667, 0.8333, 0.5011], ["Ga", 0.5, 0.0, 0.5011], ["Ga", 0.6667, 0.3333, 0.5011], ["Ga", 0.8333, 0.6667, 0.5011], ["Ga", 0.8333, 0.1667, 0.5011], ["N", 0.1667, 0.6667, 0.4871], ["N", 0.3333, 1.0, 0.4871], ["N", 0.1667, 0.1667, 0.4871], ["N", 0.3333, 0.5, 0.4871], ["N", 0.5, 0.8333, 0.4871], ["N", 0.5, 0.3333, 0.4871], ["N", 0.6667, 0.6667, 0.4871], ["N", 0.8333, 1.0, 0.4871], ["N", 0.6667, 0.1667, 0.4871], ["N", 0.8333, 0.5, 0.4871], ["N", 0.0, 0.8333, 0.4871], ["N", 1.0, 0.3333, 0.4871], ["Ga", 0.1667, 0.6667, 0.4442], ["Ga", 0.3333, 1.0, 0.4442], ["Ga", 0.1667, 0.1667, 0.4442], ["Ga", 0.3333, 0.5, 0.4442], ["Ga", 0.5, 0.8333, 0.4442], ["Ga", 0.5, 0.3333, 0.4442], ["Ga", 0.6667, 0.6667, 0.4442], ["Ga", 0.8333, 1.0, 0.4442], ["Ga", 0.6667, 0.1667, 0.4442], ["Ga", 0.8333, 0.5, 0.4442], ["Ga", 0.0, 0.8333, 0.4442], ["Ga", 1.0, 0.3333, 0.4442], ["N", 0.0, 0.5, 0.4302], ["N", 0.1667, 0.8333, 0.4302], ["N", 0.0, 0.0, 0.4302], ["N", 0.1667, 0.3333, 0.4302], ["N", 0.3333, 0.6667, 0.4302], ["N", 0.3333, 0.1667, 0.4302], ["N", 0.5, 0.5, 0.4302], ["N", 0.6667, 0.8333, 0.4302], ["N", 0.5, 0.0, 0.4302], ["N", 0.6667, 0.3333, 0.4302], ["N", 0.8333, 0.6667, 0.4302], ["N", 0.8333, 0.1667, 0.4302], ["Ga", 0.0, 0.5, 0.3873], ["Ga", 0.1667, 0.8333, 0.3873], ["Ga", 0.0, 0.0, 0.3873], ["Ga", 0.1667, 0.3333, 0.3873], ["Ga", 0.3333, 0.6667, 0.3873], ["Ga", 0.3333, 0.1667, 0.3873], ["Ga", 0.5, 0.5, 0.3873], ["Ga", 0.6667, 0.8333, 0.3873], ["Ga", 0.5, 0.0, 0.3873], ["Ga", 0.6667, 0.3333, 0.3873], ["Ga", 0.8333, 0.6667, 0.3873], ["Ga", 0.8333, 0.1667, 0.3873], ["N", 0.1667, 0.6667, 0.3732], ["N", 0.3333, 1.0, 0.3732], ["N", 0.1667, 0.1667, 0.3732], ["N", 0.3333, 0.5, 0.3732], ["N", 0.5, 0.8333, 0.3732], ["N", 0.5, 0.3333, 0.3732], ["N", 0.6667, 0.6667, 0.3732], ["N", 0.8333, 1.0, 0.3732], ["N", 0.6667, 0.1667, 0.3732], ["N", 0.8333, 0.5, 0.3732], ["N", 0.0, 0.8333, 0.3732], ["N", 1.0, 0.3333, 0.3732], ["H", 0.3333, 1.0, 0.3509], ["H", 0.1667, 0.1667, 0.3509], ["H", 0.3333, 0.5, 0.3509], ["H", 0.5, 0.8333, 0.3509], ["H", 0.6667, 0.6667, 0.3509], ["H", 0.6667, 0.1667, 0.3509], ["H", 0.8333, 0.5, 0.3509], ["H", 0.0, 0.8333, 0.3509], ["H", 1.0, 0.3333, 0.3509], ["Ga", 0.9939, 0.4993, 0.9986], ["Ga", 0.1626, 0.8328, 0.0016], ["Ga", 0.9969, 0.0043, 0.9978], ["Ga", 0.1608, 0.3358, 0.0], ["Ga", 0.33, 0.6651, 0.9998], ["Ga", 0.3318, 0.1689, 0.0022], ["Ga", 0.4985, 0.5017, 0.9996], ["Ga", 0.6617, 0.8327, 0.9982], ["Ga", 0.4998, 0.0017, 0.001], ["Ga", 0.6655, 0.337, 0.0022], ["Ga", 0.8337, 0.6735, 0.9982], ["Ga", 0.8278, 0.1689, 0.0009], ["N", 0.1632, 0.6646, 0.0133], ["N", 0.3304, 0.0002, 0.0145], ["N", 0.1643, 0.1697, 0.0133], ["N", 0.3307, 0.4996, 0.0139], ["N", 0.4956, 0.8311, 0.0139], ["N", 0.4974, 0.3359, 0.015], ["N", 0.6656, 0.6689, 0.0133], ["N", 0.828, 0.0003, 0.0136], ["N", 0.6627, 0.1682, 0.0157], ["N", 0.8337, 0.5075, 0.0143], ["N", 0.9998, 0.8401, 0.014], ["N", 0.9953, 0.3357, 0.0148], ["Ga", 0.166, 0.6656, 0.0566], ["Ga", 0.3332, 0.9998, 0.0573], ["Ga", 0.1654, 0.1667, 0.0565], ["Ga", 0.3331, 0.4997, 0.0567], ["Ga", 0.4999, 0.8327, 0.0567], ["Ga", 0.5, 0.3343, 0.0574], ["Ga", 0.6672, 0.6673, 0.0562], ["Ga", 0.8324, 0.9996, 0.0563], ["Ga", 0.6665, 0.1668, 0.0576], ["Ga", 0.8344, 0.502, 0.0567], ["Ga", 0.9994, 0.8344, 0.0566], ["Ga", 0.9992, 0.3339, 0.057], ["N", 0.0, 0.5, 0.071], ["N", 0.1667, 0.8333, 0.071], ["N", 0.0, 0.0, 0.071], ["N", 0.1667, 0.3333, 0.071], ["N", 0.3333, 0.6667, 0.071], ["N", 0.3333, 0.1667, 0.071], ["N", 0.5, 0.5, 0.071], ["N", 0.6667, 0.8333, 0.071], ["N", 0.5, 0.0, 0.071], ["N", 0.6667, 0.3333, 0.071], ["N", 0.8333, 0.6667, 0.071], ["N", 0.8333, 0.1667, 0.071], ["Ga", 0.0, 0.5, 0.1139], ["Ga", 0.1667, 0.8333, 0.1139], ["Ga", 0.0, 0.0, 0.1139], ["Ga", 0.1667, 0.3333, 0.1139], ["Ga", 0.3333, 0.6667, 0.1139], ["Ga", 0.3333, 0.1667, 0.1139], ["Ga", 0.5, 0.5, 0.1139], ["Ga", 0.6667, 0.8333, 0.1139], ["Ga", 0.5, 0.0, 0.1139], ["Ga", 0.6667, 0.3333, 0.1139], ["Ga", 0.8333, 0.6667, 0.1139], ["Ga", 0.8333, 0.1667, 0.1139], ["N", 0.1667, 0.6667, 0.1279], ["N", 0.3333, 1.0, 0.1279], ["N", 0.1667, 0.1667, 0.1279], ["N", 0.3333, 0.5, 0.1279], ["N", 0.5, 0.8333, 0.1279], ["N", 0.5, 0.3333, 0.1279], ["N", 0.6667, 0.6667, 0.1279], ["N", 0.8333, 1.0, 0.1279], ["N", 0.6667, 0.1667, 0.1279], ["N", 0.8333, 0.5, 0.1279], ["N", 0.0, 0.8333, 0.1279], ["N", 1.0, 0.3333, 0.1279], ["Ga", 0.1667, 0.6667, 0.1708], ["Ga", 0.3333, 1.0, 0.1708], ["Ga", 0.1667, 0.1667, 0.1708], ["Ga", 0.3333, 0.5, 0.1708], ["Ga", 0.5, 0.8333, 0.1708], ["Ga", 0.5, 0.3333, 0.1708], ["Ga", 0.6667, 0.6667, 0.1708], ["Ga", 0.8333, 1.0, 0.1708], ["Ga", 0.6667, 0.1667, 0.1708], ["Ga", 0.8333, 0.5, 0.1708], ["Ga", 0.0, 0.8333, 0.1708], ["Ga", 1.0, 0.3333, 0.1708], ["N", 0.0, 0.5, 0.1848], ["N", 0.1667, 0.8333, 0.1848], ["N", 0.0, 0.0, 0.1848], ["N", 0.1667, 0.3333, 0.1848], ["N", 0.3333, 0.6667, 0.1848], ["N", 0.3333, 0.1667, 0.1848], ["N", 0.5, 0.5, 0.1848], ["N", 0.6667, 0.8333, 0.1848], ["N", 0.5, 0.0, 0.1848], ["N", 0.6667, 0.3333, 0.1848], ["N", 0.8333, 0.6667, 0.1848], ["N", 0.8333, 0.1667, 0.1848], ["Ga", 0.0, 0.5, 0.2277], ["Ga", 0.1667, 0.8333, 0.2277], ["Ga", 0.0, 0.0, 0.2277], ["Ga", 0.1667, 0.3333, 0.2277], ["Ga", 0.3333, 0.6667, 0.2277], ["Ga", 0.3333, 0.1667, 0.2277], ["Ga", 0.5, 0.5, 0.2277], ["Ga", 0.6667, 0.8333, 0.2277], ["Ga", 0.5, 0.0, 0.2277], ["Ga", 0.6667, 0.3333, 0.2277], ["Ga", 0.8333, 0.6667, 0.2277], ["Ga", 0.8333, 0.1667, 0.2277], ["N", 0.1667, 0.6667, 0.2417], ["N", 0.3333, 1.0, 0.2417], ["N", 0.1667, 0.1667, 0.2417], ["N", 0.3333, 0.5, 0.2417], ["N", 0.5, 0.8333, 0.2417], ["N", 0.5, 0.3333, 0.2417], ["N", 0.6667, 0.6667, 0.2417], ["N", 0.8333, 1.0, 0.2417], ["N", 0.6667, 0.1667, 0.2417], ["N", 0.8333, 0.5, 0.2417], ["N", 0.0, 0.8333, 0.2417], ["N", 1.0, 0.3333, 0.2417], ["H", 0.3333, 1.0, 0.2641], ["H", 0.1667, 0.1667, 0.2641], ["H", 0.3333, 0.5, 0.2641], ["H", 0.5, 0.8333, 0.2641], ["H", 0.6667, 0.6667, 0.2641], ["H", 0.6667, 0.1667, 0.2641], ["H", 0.8333, 0.5, 0.2641], ["H", 0.0, 0.8333, 0.2641], ["H", 1.0, 0.3333, 0.2641], ["O", 0.6379, 0.3369, 0.6559], ["O", 0.2653, 0.5185, 0.7904], ["O", 0.883, 0.1799, 0.7603], ["O", 0.8058, 0.503, 0.7011], ["N", 0.107, 0.9125, 0.8072], ["Si", 0.9614, 0.9548, 0.6877], ["O", 0.8699, 0.1939, 0.6567], ["O", 0.1307, 0.8016, 0.6531], ["O", 0.1728, 0.8315, 0.9602], ["O", 0.3012, 0.4897, 0.9121], ["O", 0.8711, 0.7996, 0.7043], ["Si", 0.1487, 0.7394, 0.8837], ["N", 0.858, 0.0161, 0.7043], ["O", 0.949, 0.3304, 0.8103], ["Si", 0.8453, 0.1823, 0.7955], ["O", 0.7822, 0.3109, 0.9118], ["Ti", 0.2248, 0.956, 0.6799], ["Ti", 0.5457, 0.7965, 0.8776], ["Ti", 0.4692, 0.6169, 0.9363], ["N", 0.5718, 0.8535, 0.7976], ["Si", 0.017, 0.3325, 0.671], ["O", 0.7845, 0.7929, 0.8121], ["O", 0.8813, 0.5297, 0.804], ["O", 0.541, 0.1273, 0.862], ["N", 0.926, 0.7107, 0.761], ["O", 0.5567, 0.3358, 0.8202], ["O", 0.2257, 0.1968, 0.8097], ["O", 0.0739, 0.8035, 0.9054], ["Ti", 0.1753, 0.3723, 0.8802], ["Ti", 0.4116, 0.5336, 0.6773], ["O", 0.5056, 0.0026, 0.7566], ["O", 0.6937, 0.885, 0.6531], ["Ti", 0.5159, 0.3364, 0.9438], ["Ti", 0.6395, 0.9803, 0.9374], ["O", 0.1232, 0.3386, 0.9603], ["O", 0.1621, 0.6346, 0.9077], ["Ti", 0.9943, 0.6843, 0.9388], ["O", 0.1223, 0.1992, 0.8657], ["O", 0.336, 0.4066, 0.7076], ["Si", 0.5323, 0.9821, 0.7913], ["O", 0.5679, 0.0461, 0.6546], ["O", 0.5945, 0.6336, 0.6934], ["O", 0.4954, 0.4699, 0.652], ["Ti", 0.1579, 0.497, 0.9352], ["Ti", 0.3258, 0.5414, 0.8301], ["N", 0.7077, 0.5566, 0.8619], ["O", 0.6577, 0.7722, 0.7516], ["O", 0.3977, 0.6927, 0.8539], ["O", 0.7986, 0.3658, 0.853], ["Ti", 0.8335, 0.8644, 0.9364], ["Ti", 0.8758, 0.6973, 0.8769], ["Ti", 0.7024, 0.011, 0.677], ["Si", 0.3783, 0.0446, 0.8735], ["Si", 0.719, 0.8942, 0.8179], ["O", 0.042, 0.3262, 0.9093], ["Ti", 0.6962, 0.8052, 0.7148], ["N", 0.4994, 0.4914, 0.9574], ["O", 0.8507, 0.0501, 0.8099], ["O", 0.5899, 0.8879, 0.7047], ["Si", 0.2524, 0.2233, 0.8442], ["O", 0.2304, 0.9359, 0.7535], ["N", 0.3412, 0.7198, 0.7552], ["Si", 0.7006, 0.3702, 0.7226], ["N", 0.6726, 0.3455, 0.961], ["N", 0.0255, 0.0144, 0.7607], ["O", 0.3192, 0.6284, 0.9585], ["Si", 0.4167, 0.3806, 0.7349], ["N", 0.9795, 0.0269, 0.9568], ["O", 0.3895, 0.957, 0.8082], ["N", 0.8315, 0.6359, 0.6545], ["Si", 0.9075, 0.5519, 0.7686], ["Ti", 0.7226, 0.4091, 0.8886], ["Ti", 0.5188, 0.1577, 0.6761], ["O", 0.5638, 0.6753, 0.9017], ["O", 0.7736, 0.4131, 0.7542], ["Ti", 0.643, 0.2393, 0.8317], ["O", 0.3736, 0.055, 0.909], ["Ti", 0.6797, 0.5211, 0.6742], ["N", 0.9747, 0.494, 0.9553], ["O", 0.1432, 0.4654, 0.8512], ["N", 0.814, 0.1874, 0.9591], ["Ti", 0.9581, 0.1688, 0.9384], ["O", 0.3126, 0.1307, 0.8582], ["N", 0.3507, 0.119, 0.6572], ["O", 0.8122, 0.0239, 0.9174], ["O", 0.3881, 0.9934, 0.7008], ["O", 0.6886, 0.8909, 0.8529], ["N", 0.0085, 0.4824, 0.6611], ["Ti", 0.9379, 0.8507, 0.7877], ["O", 0.1667, 0.6639, 0.8074], ["Ti", 0.9923, 0.6321, 0.6773], ["N", 0.1197, 0.0097, 0.7029], ["Ti", 0.3518, 0.8883, 0.7367], ["O", 0.4696, 0.5134, 0.7561], ["Ti", 0.0495, 0.8406, 0.731], ["O", 0.0231, 0.2963, 0.7057], ["N", 0.3582, 0.4044, 0.8513], ["Ti", 0.9766, 0.4951, 0.8317], ["O", 0.1562, 0.3443, 0.6552], ["O", 0.3655, 0.6423, 0.6564], ["N", 0.8712, 0.7228, 0.9573], ["O", 0.5539, 0.377, 0.7195], ["O", 0.5068, 0.5915, 0.8125], ["Si", 0.1997, 0.6101, 0.7757], ["Ti", 0.9766, 0.1482, 0.7323], ["O", 0.3194, 0.2333, 0.7513], ["Ti", 0.3385, 0.995, 0.9459], ["N", 0.1145, 0.7503, 0.7079], ["Ti", 0.4844, 0.6752, 0.7728], ["N", 0.2804, 0.8736, 0.8648], ["O", 0.8512, 0.5697, 0.9075], ["O", 0.5506, 0.3503, 0.9053], ["O", 0.0472, 0.5399, 0.7601], ["N", 0.6734, 0.1416, 0.8016], ["O", 0.3583, 0.1667, 0.961], ["N", 0.0249, 0.6595, 0.8565], ["N", 0.4939, 0.9961, 0.9595], ["O", 0.5292, 0.9064, 0.9053], ["Si", 0.8131, 0.3386, 0.9466], ["O", 0.9775, 0.9686, 0.6532], ["Ti", 0.2044, 0.0848, 0.7768], ["Ti", 0.5536, 0.4844, 0.8361], ["Ti", 0.2117, 0.8403, 0.8235], ["O", 0.6598, 0.2226, 0.7076], ["O", 0.8526, 0.8224, 0.8986], ["N", 0.6435, 0.8219, 0.9553]]}, "definitions": "The barrier for holes is the channel's valence edge less the insulator's, and that for electrons is the insulator's conduction edge less the channel's. By our own rule, the glass's valence edge passes over one filled level for every 20 anions, which in oxides usually puts it 0.2 to 0.7 eV under the highest, and with nitrogen can put it further. Its conduction edge passes over up to as many empty levels that are spread over fewer than ten atoms.", "run_times": ["r²SCAN and HSE06 on the channel's crystal (4 atoms): 11 s on 16 vCPUs (Intel Xeon).", "melt, quench and vibrations of the glass with PET-MAD, 6 runs (110 atoms): 1,357 to 1,511 s each on 4 vCPUs (Intel Xeon).", "r²SCAN relaxation of the glass in the DFT code, 6 runs (110 atoms): 198 to 431 s each on 16 vCPUs (AMD EPYC, Intel Xeon).", "levels of the glass in the DFT code, once with HSE06 and twice with dielectric-dependent PBE0, 6 runs (110 atoms): 346 to 658 s each on 16 vCPUs (AMD EPYC, Intel Xeon).", "melt and quench of the insulator on the channel with PET-MAD, 10 runs (294 atoms): 707 to 3,909 s each on 16 vCPUs (AMD EPYC, Intel Xeon).", "r²SCAN relaxation of the stack in the DFT code, 10 runs (384 atoms): 303 to 1,377 s each on 16 vCPUs (AMD EPYC, Intel Xeon)."]}